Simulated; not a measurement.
{"formula": "C7H11NO4", "space_group": "P2_1", "property": "spin–orbit splittings at the band edges", "method": {"name": "r²SCAN with spin–orbit coupling", "program": "dft", "known_error": "In our tests on 11 semiconductors with no atom heavier than tellurium, r²SCAN's split-off energies were typically 5% under the measured ones (in Carrier and Wei, arXiv:cond-mat/0403409), while its gaps are usually too narrow, and its spin splittings have had only one test against measurement (Sakano et al., arXiv:1205.3005)."}, "notes": ["The bands, and so the gap, were made self-consistent with spin–orbit coupling, with no atom moved.", "Coordinates of k are in the reciprocal axes of the conventional cell.", "The remaining notes are on the crystal's structure and ground state.", "In a crystal of molecules, the gap in r²SCAN+rVV10 was typically 35 to 45% narrower than by G₀W₀ in our tests."], "values": {"r²SCAN_gap_without_the_coupling_eV": 5.1, "r²SCAN_gap_with_the_coupling_eV": 5.1, "valence_top_at": "near k = (0.5, 0.17, 0)", "conduction_bottom_at": "zone-boundary point k = (0.5, 0, 0)", "valence_spin_splitting_meV": 2, "valence_spin_splitting_coefficient_α_eV_Å": "under 0.05", "conduction_spin_splitting_meV": 0, "conduction_spin_splitting_coefficient_α_eV_Å": "under 0.05"}, "structure": {"cell": {"a": 4.596, "b": 14.447, "c": 5.413, "beta": 98.86}, "sites": [["C", "2a", 0.0196, 0, 0.1119], ["C", "2a", 0.0306, 0.7065, 0.3645], ["C", "2a", 0.0753, 0.4145, 0.0478], ["C", "2a", 0.0972, 0.2396, 0.8982], ["C", "2a", 0.1527, 0.3436, 0.8595], ["C", "2a", 0.1745, 0.9607, 0.3607], ["C", "2a", 0.2002, 0.7922, 0.4717], ["H", "2a", 0.0773, 0.7327, 0.9843], ["H", "2a", 0.1141, 0.8891, 0.8718], ["H", "2a", 0.1215, 1.0006, 0.5195], ["H", "2a", 0.1655, 0.0453, 0.0268], ["H", "2a", 0.1538, 0.195, 0.5306], ["H", "2a", 0.233, 0.6013, 0.534], ["H", "2a", 0.2546, 0.4292, 0.1988], ["H", "2a", 0.3148, 0.585, 0.989], ["H", "2a", 0.3781, 0.3527, 0.8207], ["H", "2a", 0.4133, 0.9601, 0.369], ["H", "2a", 0.4371, 0.219, 0.153], ["O", "2a", 0.2064, 0.6271, 0.3645], ["O", "2a", 0.2308, 0.5521, 0.8378], ["O", "2a", 0.3484, 0.1888, 0.996], ["O", "2a", 0.4249, 0.7947, 0.6296], ["N", "2a", 0.0634, 0.8661, 0.3609]], "relaxed_in": "r²SCAN+rVV10", "starting_structure": "a measured one from the Crystallography Open Database"}, "ground_state": {"method": "r²SCAN+rVV10", "program": "dft", "energy_above_hull_meV_per_atom": 184, "magnetic_order": "none"}, "notes_on_the_results": {"notes": ["Without the coupling, neither edge is a threefold level that lies clear of the other bands, so no split-off energy is given.", "Spins at the valence edge: the band's two branches lie 1.8 meV apart. The edge lies 0.073 Å⁻¹ from the zone-boundary point k = (0.5, 0, 0), where time reversal makes them meet, and 1.1 meV higher than the band there. Near that point they have no splitting that is linear in k, or one with a coefficient under 0.05 eV Å. The fit gives about 0.013, which is too small to be resolved here.", "Spins at the conduction edge: the band's two branches lie within 1 meV of each other. Near the zone-boundary point k = (0.5, 0, 0) they have no splitting that is linear in k, or one with a coefficient under 0.05 eV Å."]}, "run_times": {"this_property": ["r²SCAN single point (46 atoms, 30 k-points): 25 s on 4 vCPUs (AMD EPYC).", "r²SCAN single point (46 atoms, 112 k-points): 42 s on 16 vCPUs (Intel Xeon).", "r²SCAN single point with band energies, 3 runs (46 atoms, 30 k-points): from 15 s (bands at 22 k-points) to 21 s (bands at 72 k-points) on 16 vCPUs (AMD EPYC), summing to 51 s.", "r²SCAN+SOC single point with band energies (46 atoms, 30 k-points, with a search for the band edges over many further k-points): 76 s on 16 vCPUs (AMD EPYC).", "Together these used 47 vCPU-minutes."]}}